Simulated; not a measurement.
{"formula": "TaV2O6", "space_group": "P1", "property": "altermagnetism and spin splitting", "method": {"name": "r²SCAN+U (U = 1 eV on V)", "program": "dft", "known_error": "Its classing of a given order agreed with a second analysis for all 137 antiferromagnets in our tests, so it is as sure as the calculated order and structure."}, "notes": ["The values leave out spin–orbit coupling.", "The remaining notes are on the crystal's structure and ground state.", "In our tests on oxides, the gap in r²SCAN with a U missed measured ones by 0.5 eV on average, and was about as often too wide as too narrow.", "r²SCAN+U can choose the wrong magnetic order, or give one to a crystal that really has none."], "caution": "The crystal's structure or ground state is in some doubt; see the notes after the results.", "values": {"is_altermagnet": false, "largest_spin_moment_within_a_sphere_μB": 1.46}, "structure": {"cell": {"a": 3.708, "b": 5.089, "c": 6.14, "alpha": 68.16, "beta": 79.1, "gamma": 73.69}, "sites": [["Ta", "1a", 0, 0, 0], ["V", "1a", 0.3345, 0.2139, 0.3706], ["V", "1a", 0.9623, 0.6925, 0.5636], ["O", "1a", 0.1171, 0.277, 0.6828], ["O", "1a", 0.1724, 0.6302, 0.2612], ["O", "1a", 0.4692, 0.1346, 0.052], ["O", "1a", 0.4871, 0.7583, 0.5433], ["O", "1a", 0.8872, 0.1132, 0.3366], ["O", "1a", 0.9274, 0.7621, 0.8555]], "relaxed_in": "r²SCAN+U (U = 1 eV on V)", "starting_structure": "a calculated one from the Alexandria database"}, "ground_state": {"method": "r²SCAN+U", "program": "dft", "energy_above_hull_meV_per_atom": 87, "magnetic_order": "antiferromagnetic"}, "notes_on_the_results": {"notes": ["In the calculated order, spins are parallel out to 3.02 Å, and opposed in all of the V1–V2 pairs at 3.07 Å and in all of the V1–V1 pairs at 3.71 Å. An element's sites are numbered as they come in the structure. The real crystal's pattern can be another.", "It isn't an altermagnet, since a translation takes one spin's atoms to the other's, which makes the two spins' bands the same at every k-point. None of the orders that were searched is one.", "The remaining notes are on the crystal's structure and ground state.", "Another structure of this formula, one from Alexandria in space group Pmn2_1, lies 75 meV per atom below the crystal."]}}